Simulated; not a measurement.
{"formula": "BaIr2Si2", "space_group": "I4/mmm", "property": "relaxed structure and formation energy", "method": {"name": "r²SCAN", "program": "our DFT code", "known_error": "On alloys and other crystals with few anions or none in our tests, it missed measured formation enthalpies by 0.05 eV per atom and volumes by 1.5% on average. Its competing phases and elements may have used any of our builds. Put on one zero, their energies agreed within 0.13 meV per atom in nine of ten, but about one magnetic run in fifty ended in another state."}, "notes": ["A learned potential took the relaxation's first steps, and DFT finished it. No distortion of lower symmetry was looked for, except any that an order of spins or orbitals brings, so the crystal may be unstable against one.", "The values with spin–orbit coupling rest on a further run, with no atom moved. All the others leave it out. In our tests on six compounds, our DFT code and VASP differed by 0.01 eV per atom on average in the coupling's effect on the formation energy.", "The hull is built from a list of measured and predicted phases of these elements, in the same method. Most of those were relaxed by a learned potential and then loosely by DFT, which in a few left the potential's cell as it was.", "In our tests the cohesive energies of 22 transition metals missed by 0.4 eV per atom on average, and a compound carries its elements' errors in proportion.", "The states at the Fermi level are averaged over about 0.1 eV.", "The formation energy is relative to bcc Ba, fcc Ir and diamond Si."], "structure": {"cell": {"a": 4.119, "c": 12.096}, "sites": [["Ba", "2a", 0, 0, 0], ["Ir", "4d", 0, 0.5, 0.25], ["Si", "4e", 0, 0, 0.3471]], "relaxed_in": "r²SCAN", "before_relaxation": {"source": "a calculated one from the Open Quantum Materials Database", "space_group": "I4/mmm", "cell": {"a": 4.146, "c": 12.057}, "sites": [["Ba", "2a", 0, 0, 0], ["Ir", "4d", 0, 0.5, 0.25], ["Si", "4e", 0, 0, 0.3493]]}}, "values": {"formation_energy_eV_per_atom": -0.901, "energy_above_hull_meV_per_atom": 57, "cohesive_energy_eV_per_atom": 6.03, "band_gap_eV": 0.0, "states_at_fermi_level_per_eV_per_atom": 0.2, "unenhanced_sommerfeld_coefficient_mJ_per_K2_per_mol_of_atoms": 0.48, "density_g_per_cm3": 9.35, "volume_Å3_per_atom": 20.52, "magnetic_order": "none", "formation_energy_with_spin_orbit_eV_per_atom": -0.878, "band_gap_with_spin_orbit_eV": 0.0, "states_at_fermi_level_with_spin_orbit_per_eV_per_atom": 0.21, "dimensions_of_bonding": 3, "is_polar": false, "nearest_neighbours_Å": {"Ir–Si": 2.37, "Ba–Si": 3.45}, "neighbours": {"Ba": "8 Si at 3.45 Å, 8 Ir at 3.66 Å and 4 Ba at 4.12 Å", "Ir": "4 Si at 2.37 Å, 4 Ir at 2.91 Å and 4 Ba at 3.66 Å", "Si": "4 Ir at 2.37 Å and 4 Ba at 3.45 Å"}, "shortest_distances_of_other_pairs_Å": {"Si–Si": 3.7}, "lowest_mixture_of_other_formulas": [{"formula": "BaIr4Si4", "space_group": "I4/m", "share_of_atoms": 0.6, "formation_energy_eV_per_atom": -0.827, "structure_is_from": "Alexandria"}, {"formula": "BaIrSi", "space_group": "Cmce", "share_of_atoms": 0.4, "formation_energy_eV_per_atom": -0.841, "structure_is_from": "Alexandria"}], "energy_above_that_mixture_meV_per_atom": -69}, "notes_on_the_results": {"notes": ["The crystal lies 57 meV per atom above another structure of this formula, one from the Materials Project in space group P2_1/c. That structure has a formation energy of −0.958 eV per atom and 20.6 Å³ per atom, and is listed with 20 atoms in its primitive cell. On its own mesh of k-points, that structure's gap is zero in r²SCAN. The Materials Project or the COD lists a sample in that space group.", "No lower state came from starting with parallel spins.", "Its electrons could fill whole bands, but these overlap the next by at least 1.84 eV."]}, "run_times": {"relaxation_and_ground_state": ["The learned potential PET-MAD, first guess at the structure, which DFT may not use (5 atoms): 10 s on 4 vCPUs (AMD EPYC).", "Our DFT code, r²SCAN single point, 5 runs (5 atoms): from 8 s (288 k-points, light settings) to 14 s (864 k-points) on 4 vCPUs (Intel Xeon), summing to 60 s.", "Our DFT code, r²SCAN relaxation (5 atoms, 400 k-points, 6 steps): 14 s on 4 vCPUs (Intel Xeon).", "Our DFT code, r²SCAN single point with band energies (5 atoms, 512 k-points, bands at 187 k-points): 31 s on 4 vCPUs (Intel Xeon).", "Our DFT code, r²SCAN single point with density of states (5 atoms, 243 k-points, 1,944-point k-mesh for the density of states): 10 s on 4 vCPUs (Intel Xeon).", "Our DFT code, r²SCAN+SOC single point with density of states (5 atoms, 243 k-points, 1,944-point k-mesh for the density of states): 7 s on 16 vCPUs (AMD EPYC).", "Together these used 10 vCPU-minutes."]}}